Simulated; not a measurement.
{"formula": "CaLaCu3", "space_group": "Cmcm", "property": "Bader charges", "method": {"name": "r²SCAN, with Bader's analysis of the density", "program": "our DFT code", "known_error": "In our tests on over 100 crystals, our DFT code's and VASP's mean charges of an element differed by 0.01 e in the median, and by about 0.3 e at most, in perchlorates, where our DFT code's match a calculation with all the electrons."}, "notes": ["Sites are numbered by element in the order of the structure's list, and are given only where an element's atoms differ by 0.05 e or more.", "A Bader charge is not an oxidation state: in a salt it's usually smaller, and in an alloy it also counts how the atoms share the space.", "Our own script averages the atoms' charges, and gives any maximum of the density on a bond between two like atoms of a non-metal or metalloid to those atoms.", "Electrons between the atoms, as in an electride, count as an atom's unless the density has a maximum there."], "structure": {"cell": {"a": 3.977, "b": 25.858, "c": 4.259}, "sites": [["Ca", "4c", 0, 0.2036, 0.25], ["La", "4c", 0, 0.9289, 0.25], ["Cu", "4c", 0, 0.3327, 0.25], ["Cu", "4c", 0, 0.524, 0.25], ["Cu", "4c", 0, 0.6191, 0.25]], "relaxed_in": "r²SCAN", "starting_structure": "a calculated one from the Alexandria database"}, "values": {"mean_charges_e": {"Ca": 1.28, "La": 1.43, "Cu": -0.91}, "charges_of_unlike_sites_e": {"Cu1": -1.23, "Cu2": -0.72, "Cu3": -0.77}, "mean_basin_volumes_Å3": {"Ca": 16.3, "La": 23.1, "Cu": 23.4}}, "ground_state": {"method": "r²SCAN", "program": "our DFT code", "energy_above_hull_meV_per_atom": 12, "magnetic_order": "none"}, "run_times": {"this_property": ["Our DFT code, r²SCAN single point with Bader charges (10 atoms, 560 k-points): 17 s on 16 vCPUs (AMD EPYC)."]}}